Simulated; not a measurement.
{"formula": "V3O2F5", "space_group": "Immm", "property": "altermagnetism and spin splitting", "method": {"name": "r²SCAN+U (U = 1 eV on V)", "program": "dft", "known_error": "Its classing of a given order agreed with a second analysis for all 137 antiferromagnets in our tests, so it is as sure as the calculated order and structure."}, "notes": ["These values belong to the calculated collinear order, which may well not be the real one, and another order would have others.", "The remaining notes are on the crystal's structure and ground state.", "In our tests on five chlorides and bromides, the gap in r²SCAN with a U was up to 1.5 eV too narrow. We have tested no fluoride, whose gap may be several eV too narrow.", "r²SCAN+U can choose the wrong magnetic order, or give one to a crystal that really has none."], "caution": "The crystal's structure or ground state is in some doubt; see the notes after the results.", "values": {"is_altermagnet": false, "largest_spin_moment_within_a_sphere_μB": 1.55, "best_other_order_less_best_altermagnet_meV_per_magnetic_atom": -9.2}, "structure": {"cell": {"a": 6.278, "b": 7.371, "c": 13.608}, "sites": [["V", "4i", 0, 0, 0.1155], ["V", "8k", 0.25, 0.25, 0.25], ["O", "8m", 0.2249, 0, 0.2088], ["F", "4e", 0.1931, 0, 0], ["F", "8l", 0, 0.219, 0.3338], ["F", "8l", 0, 0.2775, 0.149]], "relaxed_in": "r²SCAN+U (U = 1 eV on V)", "starting_structure": "a calculated one from the Alexandria database"}, "ground_state": {"method": "r²SCAN+U", "program": "dft", "energy_above_hull_meV_per_atom": 115, "magnetic_order": "antiferromagnetic", "kind_of_order_is_decided_in_this_method": false}, "notes_on_the_results": {"notes": ["In the calculated order, spins are parallel out to 3.03 Å, and opposed in all of the V1–V1 pairs at 3.14 Å and in none of the V2–V2 pairs at 3.69 Å. An element's sites are numbered as they come in the structure. The real crystal's pattern can be another.", "It isn't an altermagnet, since a translation takes one spin's atoms to the other's, which makes the two spins' bands the same at every k-point. Of the orders that were searched, the best altermagnet lies 9.2 meV per V higher.", "The remaining notes are on the crystal's structure and ground state.", "The magnetic order is undecided, since the lowest states are too close to rank with confidence.", "The gap depends on the order: in r²SCAN+U and on the same k-points, another state, with a net moment of 6.0 μB per formula unit, has a gap that is 0.14 eV narrower."]}}